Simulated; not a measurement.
{"material": "amorphous Hf₀.₆Ti₀.₄O₂ on GaN", "family": "amorphous insulators on GaN and silicon carbide", "design": {"channel": "GaN", "host": "Hf", "guest": "Ti", "share": 0.4, "nitrogen": 0}, "what": "one cell of amorphous Hf₀.₆Ti₀.₄O₂", "formula": "Hf21Ti14O70", "method": "Quenched from the melt with the learned potential PET-MAD, which also gave the vibrations, and relaxed with its cell in r²SCAN (our DFT code). The gap with vibrations is from one snapshot, so its difference from the gap at rest is noisy. A gap is at Γ. It passes over one filled level for every 20 anions, and up to as many empty ones that are spread over fewer than ten atoms. The optical permittivity is from r²SCAN in VASP.", "check_against_measurements": {"summary": "Barriers for holes were compared with 18 photoemission values from three groups, mostly of simple oxides on GaN. A change of insulator within one group's values was 0.63 eV off, against 1.03 eV for predicting no change, but among the metal oxides alone it was hardly better than predicting no change. Barriers for electrons failed the same check (1.6 eV off, no better than no change), and oxynitrides, the interface's own dipole and the other properties are unchecked.", "properties": {"barrier for holes": {"bar": "missed, with an error in a change of 0.63 eV, where 0.5 was allowed and predicting no change gives 1.03", "least_change_taken_as_resolved": "0.65 eV"}}, "failed": {"barrier for electrons": "an error in a change of 1.63 eV, against a bar of 0.50 and 1.60 for predicting no change"}}, "known_limit": "Against 12 measured cases on GaN and SiC, ten of this method's conduction edges were within about 0.8 eV, as often high as low. MgO's was about 3 eV too low, and that of an oxide of Al and Ti 1.5 eV too high. So a change in the barrier for electrons between insulators was no better than predicting none.", "caveats": ["By our own rule, a cell is partly crystallised if its cations' strongest Bragg peak is over half a perfect crystal's. Glassy ones have 0.15 to 0.4 of it, and some lie between.", "The hybrid's gaps of these glasses can miss those of real films by about 2 eV either way. Silica's is 9.9 eV against a measured 8.9 (Afanas'ev and Stesmans, 2000), and MgO's barriers on GaN are 2.3 eV for holes and 0.1 for electrons, against a measured 1.2 and 2.8 (Supardan and colleagues, 2019)."], "quench_ps": 13.8, "partly_crystallised": false, "density_g_cm3": 6.962, "optical_permittivity_zz": 4.554, "gap_ev": {"r2scan": 3.625, "hse06": 4.744, "dielectric_dependent_pbe0": 5.216, "dielectric_dependent_pbe0_with_vibrations": 4.905}, "cations": {"Hf": {"anions_around": 6.667, "median_bond_angstrom": 2.13}, "Ti": {"anions_around": 5.429, "median_bond_angstrom": 1.936}}, "largest_force_left_ev_angstrom": 0.024, "structure_from_learned_potential": {"lattice_angstrom": [[10.964, 0.0, 0.0], [0.0, 10.964, 0.0], [0.0, 0.0, 10.964]], "sites_fractional": [["O", 0.0503, 0.6117, 0.475], ["Hf", 0.2851, 0.1316, 0.147], ["Ti", 0.595, 0.6303, 0.8948], ["O", 0.4271, 0.4428, 0.5994], ["Hf", 0.9881, 0.0061, 0.4534], ["Hf", 0.1602, 0.2372, 0.6946], ["O", 0.9646, 0.6028, 0.2362], ["O", 0.6016, 0.0478, 0.378], ["O", 0.6395, 0.0465, 0.9686], ["O", 0.8249, 0.0949, 0.4307], ["O", 0.7258, 0.5414, 0.9671], ["O", 0.9958, 0.8726, 0.314], ["O", 0.916, 0.9484, 0.6139], ["Ti", 0.464, 0.2854, 0.5697], ["O", 0.8211, 0.6816, 0.5203], ["Ti", 0.8151, 0.4871, 0.8084], ["Hf", 0.8672, 0.5111, 0.0928], ["Ti", 0.0778, 0.0316, 0.0122], ["Hf", 0.6247, 0.7032, 0.1886], ["Hf", 0.2941, 0.0208, 0.5435], ["O", 0.7083, 0.2604, 0.2623], ["O", 0.9089, 0.4951, 0.6715], ["O", 0.0677, 0.1899, 0.0558], ["O", 0.9773, 0.8812, 0.0494], ["O", 0.6259, 0.2223, 0.6052], ["Hf", 0.3084, 0.6869, 0.0655], ["Ti", 0.9175, 0.2569, 0.9963], ["O", 0.3681, 0.791, 0.2313], ["O", 0.4582, 0.2643, 0.7508], ["Ti", 0.4147, 0.575, 0.6913], ["O", 0.7356, 0.6428, 0.7664], ["O", 0.331, 0.5085, 0.0064], ["O", 0.4644, 0.0918, 0.1523], ["O", 0.4789, 0.0332, 0.5889], ["O", 0.3188, 0.2837, 0.0412], ["Ti", 0.8955, 0.5361, 0.513], ["O", 0.1426, 0.7408, 0.175], ["Hf", 0.3607, 0.4115, 0.1657], ["Ti", 0.4291, 0.6957, 0.3917], ["O", 0.7882, 0.4411, 0.4315], ["O", 0.8577, 0.8701, 0.842], ["O", 0.2913, 0.8521, 0.6655], ["O", 0.1152, 0.1121, 0.5285], ["Ti", 0.1223, 0.5779, 0.3137], ["Hf", 0.0233, 0.7704, 0.8877], ["O", 0.157, 0.9904, 0.1644], ["O", 0.5253, 0.2633, 0.954], ["O", 0.7128, 0.3746, 0.7693], ["O", 0.5783, 0.7832, 0.3448], ["Hf", 0.786, 0.9289, 0.0231], ["O", 0.2447, 0.063, 0.9695], ["O", 0.0183, 0.1606, 0.326], ["O", 0.5157, 0.3276, 0.4183], ["O", 0.536, 0.365, 0.167], ["O", 0.2762, 0.2765, 0.2673], ["Hf", 0.4903, 0.9497, 0.2889], ["O", 0.374, 0.8608, 0.0034], ["Hf", 0.4867, 0.8482, 0.6403], ["Ti", 0.385, 0.3571, 0.8908], ["O", 0.9264, 0.412, 0.928], ["O", 0.2029, 0.7493, 0.9169], ["O", 0.4954, 0.715, 0.7761], ["Hf", 0.6359, 0.4215, 0.3272], ["O", 0.2549, 0.6068, 0.6827], ["O", 0.9001, 0.33, 0.1491], ["O", 0.6691, 0.8799, 0.6147], ["O", 0.4724, 0.6736, 0.5536], ["O", 0.1502, 0.893, 0.482], ["O", 0.2543, 0.0753, 0.7179], ["O", 0.4662, 0.9498, 0.81], ["Hf", 0.1522, 0.2662, 0.4112], ["Ti", 0.5308, 0.911, 0.9643], ["Hf", 0.6325, 0.2191, 0.8055], ["O", 0.3085, 0.0309, 0.3277], ["O", 0.7254, 0.5473, 0.2058], ["O", 0.488, 0.5006, 0.8367], ["O", 0.7582, 0.0887, 0.7374], ["O", 0.9587, 0.6468, 0.0033], ["O", 0.0956, 0.423, 0.3296], ["O", 0.9034, 0.0728, 0.9481], ["O", 0.012, 0.7345, 0.7048], ["O", 0.5086, 0.658, 0.0493], ["O", 0.7972, 0.7807, 0.1516], ["Hf", 0.1589, 0.7205, 0.5849], ["Hf", 0.6142, 0.2026, 0.1005], ["Hf", 0.2081, 0.8662, 0.3011], ["Ti", 0.9665, 0.7691, 0.1843], ["O", 0.8064, 0.0674, 0.1636], ["O", 0.7495, 0.2486, 0.9773], ["O", 0.0838, 0.9491, 0.8483], ["O", 0.655, 0.8052, 0.9349], ["O", 0.1068, 0.3491, 0.563], ["O", 0.248, 0.6885, 0.4109], ["Hf", 0.2794, 0.9295, 0.8453], ["Hf", 0.8165, 0.78, 0.6698], ["O", 0.5931, 0.8905, 0.1383], ["O", 0.0007, 0.1826, 0.7647], ["Hf", 0.6702, 0.0607, 0.5426], ["O", 0.5053, 0.5699, 0.3038], ["Ti", 0.8522, 0.1773, 0.2728], ["Ti", 0.9135, 0.0414, 0.7725], ["O", 0.3103, 0.2159, 0.5269], ["O", 0.2663, 0.5591, 0.218], ["O", 0.4017, 0.8704, 0.4547], ["O", 0.2437, 0.3464, 0.8104]]}, "structure_after_r2scan": {"lattice_angstrom": [[11.038, -0.042, -0.082], [-0.042, 11.025, 0.082], [-0.082, 0.082, 10.857]], "sites_fractional": [["O", 0.0517, 0.6111, 0.4752], ["Hf", 0.2871, 0.1318, 0.1473], ["Ti", 0.5945, 0.6288, 0.8951], ["O", 0.4077, 0.4417, 0.6003], ["Hf", 0.9894, 0.0047, 0.4526], ["Hf", 0.1643, 0.234, 0.6942], ["O", 0.9645, 0.602, 0.2387], ["O", 0.5993, 0.0509, 0.3763], ["O", 0.6395, 0.0426, 0.9662], ["O", 0.8239, 0.0892, 0.4322], ["O", 0.727, 0.5388, 0.9654], ["O", 0.9977, 0.8712, 0.3149], ["O", 0.9171, 0.9482, 0.6142], ["Ti", 0.4605, 0.2894, 0.5673], ["O", 0.8233, 0.6888, 0.5153], ["Ti", 0.8116, 0.488, 0.8065], ["Hf", 0.8671, 0.5109, 0.093], ["Ti", 0.0785, 0.0327, 0.011], ["Hf", 0.6269, 0.7058, 0.1913], ["Hf", 0.296, 0.02, 0.543], ["O", 0.7072, 0.2609, 0.2653], ["O", 0.9069, 0.5007, 0.671], ["O", 0.0684, 0.1911, 0.0519], ["O", 0.9782, 0.8819, 0.0502], ["O", 0.6207, 0.2219, 0.6001], ["Hf", 0.3096, 0.6862, 0.0685], ["Ti", 0.9156, 0.2572, 0.9992], ["O", 0.3664, 0.7905, 0.2329], ["O", 0.4598, 0.2666, 0.7479], ["Ti", 0.4107, 0.573, 0.6911], ["O", 0.7321, 0.644, 0.7645], ["O", 0.3325, 0.51, 0.0105], ["O", 0.4646, 0.0911, 0.1509], ["O", 0.4795, 0.0293, 0.5887], ["O", 0.3232, 0.2852, 0.0429], ["Ti", 0.8944, 0.5431, 0.5106], ["O", 0.1422, 0.7379, 0.1779], ["Hf", 0.3635, 0.4118, 0.17], ["Ti", 0.4282, 0.6931, 0.3898], ["O", 0.7888, 0.4443, 0.4313], ["O", 0.8582, 0.8708, 0.8407], ["O", 0.2919, 0.8517, 0.6671], ["O", 0.1182, 0.1095, 0.5262], ["Ti", 0.1254, 0.579, 0.3148], ["Hf", 0.0239, 0.772, 0.8892], ["O", 0.1569, 0.9908, 0.1645], ["O", 0.5257, 0.2579, 0.9519], ["O", 0.7086, 0.3767, 0.7648], ["O", 0.5764, 0.783, 0.3477], ["Hf", 0.7872, 0.9298, 0.0202], ["O", 0.2448, 0.0637, 0.9696], ["O", 0.0135, 0.1605, 0.3261], ["O", 0.5107, 0.3448, 0.4178], ["O", 0.5376, 0.3638, 0.164], ["O", 0.2758, 0.2746, 0.2672], ["Hf", 0.4902, 0.9486, 0.2892], ["O", 0.3751, 0.8606, 0.0054], ["Hf", 0.4861, 0.8456, 0.6405], ["Ti", 0.3875, 0.3559, 0.892], ["O", 0.9228, 0.4115, 0.9276], ["O", 0.2016, 0.7503, 0.9204], ["O", 0.4945, 0.7136, 0.7792], ["Hf", 0.6389, 0.4236, 0.3229], ["O", 0.2535, 0.6096, 0.6893], ["O", 0.899, 0.3296, 0.1503], ["O", 0.6679, 0.8797, 0.6164], ["O", 0.4719, 0.6713, 0.5553], ["O", 0.1512, 0.8927, 0.483], ["O", 0.2585, 0.0743, 0.7178], ["O", 0.4655, 0.9461, 0.8098], ["Hf", 0.1507, 0.2659, 0.4081], ["Ti", 0.5327, 0.9056, 0.9644], ["Hf", 0.6329, 0.2191, 0.8032], ["O", 0.3105, 0.0285, 0.3266], ["O", 0.727, 0.5496, 0.2039], ["O", 0.4891, 0.499, 0.8373], ["O", 0.7594, 0.0926, 0.733], ["O", 0.9554, 0.6488, 0.0047], ["O", 0.0991, 0.4239, 0.3263], ["O", 0.9035, 0.0725, 0.9465], ["O", 0.012, 0.7355, 0.7056], ["O", 0.5109, 0.6603, 0.0495], ["O", 0.7981, 0.7849, 0.1547], ["Hf", 0.1581, 0.7215, 0.5877], ["Hf", 0.6144, 0.1998, 0.1008], ["Hf", 0.2085, 0.8653, 0.302], ["Ti", 0.9654, 0.768, 0.1856], ["O", 0.8009, 0.0694, 0.1623], ["O", 0.7481, 0.2456, 0.9758], ["O", 0.0843, 0.9498, 0.8484], ["O", 0.6591, 0.8038, 0.9382], ["O", 0.1109, 0.3456, 0.5614], ["O", 0.2481, 0.6888, 0.4151], ["Hf", 0.2799, 0.9298, 0.847], ["Hf", 0.8155, 0.7806, 0.6693], ["O", 0.5916, 0.8894, 0.1404], ["O", 0.0053, 0.1786, 0.7599], ["Hf", 0.6675, 0.0609, 0.5438], ["O", 0.5102, 0.5731, 0.3006], ["Ti", 0.8471, 0.1745, 0.2764], ["Ti", 0.9135, 0.0417, 0.7697], ["O", 0.3118, 0.2141, 0.5225], ["O", 0.2733, 0.5604, 0.2247], ["O", 0.4017, 0.8673, 0.4544], ["O", 0.2462, 0.344, 0.811]]}, "run_times": ["r²SCAN and HSE06 on the channel's crystal in our DFT code (4 atoms): 11 s on 16 vCPUs (Intel Xeon).", "melt, quench and vibrations of the glass with PET-MAD, 6 runs (105 atoms): 1,919 to 3,175 s each on 4 vCPUs (AMD EPYC).", "r²SCAN relaxation of the glass in our DFT code, 6 runs (105 atoms): 136 to 359 s each on 16 vCPUs (AMD EPYC).", "levels of the glass in our DFT code, once with HSE06 and twice with dielectric-dependent PBE0, 6 runs (105 atoms): 445 to 846 s each on 16 vCPUs (AMD EPYC, Intel Xeon).", "melt and quench of the insulator on the channel with PET-MAD, 10 runs (282 atoms): 1,068 to 2,437 s each on 16 vCPUs (AMD EPYC, Intel Xeon).", "r²SCAN relaxation of the stack in our DFT code, 10 runs (372 atoms): 495 to 902 s each on 16 vCPUs (AMD EPYC, Intel Xeon)."]}